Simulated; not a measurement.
{"formula": "Ca3Rh2Pt2Ge4", "space_group": "Immm", "property": "electric field gradients and quadrupole couplings", "method": {"name": "r²SCAN", "program": "dft", "known_error": "These runs use's own PAW data, which differ from the ground state's."}, "notes": ["The gradients are for atoms at rest. Vzz is the tensor's principal value of largest size. A coupling is the size of eQVzz/h, for the isotope's tabulated quadrupole moment Q (Stone, IAEA, INDC(NDS)-0833, 2021). A site's number counts its element's sites in the structure's order.", "Spin–orbit coupling is left out, which can move the gradients at and beside Pt. In our tests it moved some heavy elements' by next to nothing, and Bi's in Bi₂Se₃ by over half.", "We haven't compared a gradient at Pt with measurement, so the known error doesn't cover it."], "values": {"sites": {"Ca1": {"Vzz_1e21_V_per_m2": 1.18, "asymmetry": 0.28, "isotope": "43Ca", "quadrupole_coupling_size_MHz": 1.17, "highest_NQR_line_MHz": 0.248}, "Ca2": {"Vzz_1e21_V_per_m2": -0.41, "asymmetry": 0.24, "isotope": "43Ca", "quadrupole_coupling_size_MHz": 0.404, "highest_NQR_line_MHz": 0.086}, "Rh": {"Vzz_1e21_V_per_m2": 3.88, "asymmetry": 0.02}, "Pt": {"Vzz_1e21_V_per_m2": 33.0, "asymmetry": 0.08, "Vzz_axis": "along a"}, "Ge1": {"Vzz_1e21_V_per_m2": -5.2, "asymmetry": 0.42, "isotope": "73Ge", "quadrupole_coupling_size_MHz": 24.6, "highest_NQR_line_MHz": 4.04}, "Ge2": {"Vzz_1e21_V_per_m2": -4.57, "asymmetry": 0.29, "isotope": "73Ge", "quadrupole_coupling_size_MHz": 21.7, "highest_NQR_line_MHz": 3.58}}}, "structure": {"cell": {"a": 4.173, "b": 4.193, "c": 24.783}, "sites": [["Ca", "2a", 0, 0, 0], ["Ca", "4j", 0.5, 0, 0.3546], ["Rh", "4i", 0, 0, 0.2494], ["Pt", "4j", 0.5, 0, 0.0991], ["Ge", "4i", 0, 0, 0.4512], ["Ge", "4j", 0.5, 0, 0.1983]], "relaxed_in": "r²SCAN", "starting_structure": "a guess, made by putting other elements into another crystal's structure, and relaxing or resizing it with learned potentials"}, "ground_state": {"method": "r²SCAN", "program": "dft", "energy_above_hull_meV_per_atom": 0, "magnetic_order": "none"}, "notes_on_the_results": {"notes": ["By Löwdin's projections in the DFT code, Pt's d orbitals hold 9.09 electrons, and dxy + dx²−y² − (dxz + dyz)/2 − dz² is −0.16, with z along the axis of Vzz. These counts move charge from anions to cations, so they compare only between sites with like neighbours, and to about 0.03 electron. A positive imbalance makes Vzz more positive, but uneven p orbitals, which aren't counted, often outweigh it.", "The gradient at Pt is what is left of large parts that cancel.", "At Ca1, Ca2, Rh, Ge1 and Ge2, a coarser mesh of k-points may change the gradient by up to a quarter, or by 0.04 × 10²¹ V/m² where it is small."]}, "run_times": {"this_property": ["r²SCAN single point with electric field gradients (11 atoms, 880 k-points): 1.9 min on 4 vCPUs (Intel Xeon).", "r²SCAN single point with electric field gradients on a coarser k-mesh as a check (11 atoms, 400 k-points): 1.7 min on 4 vCPUs (Intel Xeon).", "r²SCAN single point (11 atoms, 400 k-points): 25 s on 4 vCPUs (AMD EPYC).", "Together these used 16 vCPU-minutes."]}}